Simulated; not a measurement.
{"formula": "Fe3Si2O8", "space_group": "P2_1/c", "property": "band gap", "method": {"name": "HSE06, without phonons or spin–orbit coupling", "program": "dft", "known_error": "In our tests on 44 magnetic insulators of 3d metals, HSE06 missed the measured gap, mostly an edge of absorption, by 0.7 eV on average, and was usually too wide."}, "notes": ["Coordinates of k are in the reciprocal axes of the conventional cell.", "The remaining notes are on the crystal's structure and ground state.", "r²SCAN+U can choose the wrong magnetic order, or give one to a crystal that really has none."], "structure": {"cell": {"a": 5.808, "b": 4.834, "c": 10.199, "beta": 91.19}, "sites": [["Fe", "2a", 0, 0, 0], ["Fe", "4e", 0.2599, 0.0015, 0.7267], ["Si", "4e", 0.249, 0.5561, 0.9035], ["O", "4e", 0.0296, 0.7216, 0.8296], ["O", "4e", 0.2357, 0.2241, 0.8938], ["O", "4e", 0.2408, 0.6695, 0.0531], ["O", "4e", 0.4556, 0.695, 0.8183]], "relaxed_in": "r²SCAN+U (U = 2.5 eV on Fe)", "starting_structure": "a calculated one from the Materials Project"}, "values": {"band_gap_eV": 1.88, "gap_type": "indirect, but nearly direct", "valence_top_at": "zone-boundary point k = (0.5, 0.5, −0.5)", "conduction_bottom_at": "zone-boundary point k = (0, 0.5, 0)", "least_direct_gap_eV": 1.91, "least_direct_gap_at": "zone-boundary point k = (0, 0.5, 0)", "sizes_of_the_largest_moments_within_atomic_spheres_μB": {"Fe": 4.03, "O": 0.1}}, "ground_state": {"method": "r²SCAN+U", "program": "dft", "energy_above_hull_meV_per_atom": 44, "band_gap_eV": 1.36, "magnetic_order": "antiferromagnetic"}, "run_times": {"this_property": ["HSE06 single point with band energies (26 atoms, 30 k-points, bands at 3 k-points, spin-polarised): 2.3 min on 16 vCPUs (AMD EPYC)."]}}